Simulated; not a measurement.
{"formula": "Y3Ge2", "space_group": "P4/mbm", "property": "electric field gradients and quadrupole couplings", "method": {"name": "r²SCAN", "program": "dft", "known_error": "In our tests on 74 crystals, none a known magnet or with a U, 83 quadrupole couplings lay typically 10% from the measured ones, but small ones can be far off, and in four salts with nearly degenerate d orbitals Fe's Mössbauer splittings were mostly 1.6 to 3 times too large."}, "notes": ["The gradients are for atoms at rest. Vzz is the tensor's principal value of largest size. A coupling is the size of eQVzz/h, for the isotope's tabulated quadrupole moment Q (Stone, IAEA, INDC(NDS)-0833, 2021). A site's number counts its element's sites in the structure's order.", "The gradients are those of the magnetic state, whose order, uneven filling of the orbitals or slight distortion can give a site a gradient or an asymmetry that the structure's symmetry forbids. Where it makes a site's atoms differ, the largest is given. An NQR line leaves out the hyperfine field of that order, which would split it."], "caution": "Some of these results are doubtful; see the notes after them.", "structure": {"cell": {"a": 7.587, "c": 4.255}, "sites": [["Y", "2a", 0, 0, 0], ["Y", "4h", 0.1726, 0.6726, 0.5], ["Ge", "4g", 0.376, 0.876, 0]], "relaxed_in": "r²SCAN", "starting_structure": "a calculated one from the Alexandria database"}, "values": {"sites": {"Y1": {"Vzz_1e21_V_per_m2": 4.39, "asymmetry": 0.0}, "Y2": {"Vzz_1e21_V_per_m2": 3.18, "asymmetry": 0.25}, "Ge": {"Vzz_1e21_V_per_m2": 10.6, "asymmetry": 0.25, "Vzz_axis": "at right angles to c (towards a neighbouring Ge)", "isotope": "73Ge", "quadrupole_coupling_size_MHz": 50.5, "highest_NQR_line_MHz": 8.37}}}, "ground_state": {"method": "r²SCAN", "program": "dft", "energy_above_hull_meV_per_atom": 80, "magnetic_order": "ferromagnetic", "kind_of_order_is_decided_in_this_method": false}, "notes_on_the_results": {"notes": ["By Löwdin's projections, Ge's p orbital along the axis of Vzz holds 0.91 electrons, and the two across it 1.17 each on average. These counts move charge from anions to cations, so they compare only between sites with like neighbours, and to about 0.03 electron. In our tests such counts followed large changes of a gradient, but not always those of about 10%.", "At Y1 and Y2, a coarser mesh of k-points may change the gradient by up to a quarter, or by 0.04 × 10²¹ V/m² where it is small.", "The remaining notes are on the crystal's structure and ground state.", "The magnetic order is undecided, since a rougher run with opposed spins, which are slight within the atomic spheres, ended near or below parallel spins and wasn't followed up. DFT often gives a metal weak moments that the real one lacks, so this one's may not be real."]}, "run_times": {"this_property": ["r²SCAN single point with electric field gradients, 2 runs (10 atoms, spin-polarised): 33 s (720 k-points) and 63 s (1,620 k-points) on 16 vCPUs (AMD EPYC).", "r²SCAN single point (10 atoms, 350 k-points, spin-polarised): 31 s on 16 vCPUs (AMD EPYC).", "Together these used 34 vCPU-minutes."]}}